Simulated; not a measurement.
{"formula": "Cs2RbMn2F7", "space_group": "I4/mmm", "property": "magnetic ground state among collinear orders", "method": {"name": "r²SCAN+U (U = 1.7 eV on Mn)", "program": "dft", "known_error": "On oxides and halides with a U in our tests, it told rightly whether a magnet has a net moment or is an antiferromagnet in 158 of 184, missed measured ordered moments by 0.3 μB on average, and gave an order to 10 of 11 that really have none. Its competing phases and elements may have used any of our builds. Put on one zero, their energies agreed within 0.13 meV per atom in nine of ten, but about one magnetic run in fifty ended in another state."}, "notes": ["The moments are spins alone, and a site's is that within a sphere whose radius is about 0.4 of its atom's shortest bond.", "A label such as F2 counts that element's sites, in the structure's order.", "In our tests on five chlorides and bromides, the gap in r²SCAN with a U was up to 1.5 eV too narrow. We have tested no fluoride, whose gap may be several eV too narrow."], "caution": "Some of these results are doubtful; see the notes after them.", "values": {"magnetic_order": "antiferromagnetic", "kind_of_order_is_decided_in_this_method": true, "net_moment_μB_per_formula_unit": 0.0, "site_moments_μB": {"Mn": [4.24, -4.24], "F2": [0.03, -0.03]}, "list_of_orders": [{"order": "the ground state's order (spins opposed in all of the Mn–Mn pairs at 4.23 Å, all at 4.30 Å and half at 7.97 Å)", "energy_meV_per_magnetic_atom": -22}, {"order": "spins opposed in none of the Mn–Mn pairs at 4.23 Å, all at 4.30 Å and half at 7.97 Å", "energy_meV_per_magnetic_atom": -18.3}, {"order": "spins opposed in all of the Mn–Mn pairs at 4.23 Å, half at 4.30 Å and half at 7.97 Å", "energy_meV_per_magnetic_atom": -13.7}, {"order": "spins opposed in none of the Mn–Mn pairs at 4.23 Å, half at 4.30 Å and half at 7.97 Å", "energy_meV_per_magnetic_atom": -9.5}, {"order": "parallel spins", "energy_meV_per_magnetic_atom": 0}]}, "structure": {"cell": {"a": 4.298, "c": 23.181}, "sites": [["Cs", "4e", 0, 0, 0.1849], ["Rb", "2a", 0, 0, 0], ["Mn", "4e", 0, 0, 0.4089], ["F", "2b", 0, 0, 0.5], ["F", "4e", 0, 0, 0.3181], ["F", "8g", 0, 0.5, 0.0899]], "relaxed_in": "r²SCAN+U (U = 1.7 eV on Mn)", "starting_structure": "a calculated one from the Alexandria database"}, "ground_state": {"method": "r²SCAN+U", "program": "dft", "energy_above_hull_meV_per_atom": 1}, "notes_on_the_results": {"notes": ["By their coarse meshes of k-points, the list's energies can be several meV off.", "Spins are opposed in all of the Mn–Mn pairs at 4.23 Å and in all at 4.30 Å. The pairs that F bridges at over 140° are Mn–F–Mn at 4.23 Å (180°) and 4.30 Å (178°), all opposed.", "This is the lowest state found from eight collinear starts. The list's distances and energies, per Mn, are from rougher runs with fewer k-points, on the structure relaxed from parallel spins. With the full k-points, and relaxed only where that promised a gain, this state lies 22 meV per Mn below parallel spins. Relaxing this order promised next to no gain, so its structure is the one to which the parallel start relaxed. The list leaves out further states, from −4.6 up."]}}